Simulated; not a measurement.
{"material": "amorphous SiO₂/largely crystalline HfO₂ with an oxide layer of 75% Mo and 25% Ti", "family": "dipole layers between amorphous silica and largely crystalline hafnia", "design": {"dopant": "Mo", "codopant": "Ti", "share": 25}, "added_cations_1e14_per_cm2": {"Mo": 5.44, "Ti": 1.81}, "method": "Learned potentials made this structure. NEP89 quenched the two films, and PET-MAD relaxed them, and then, with every mass set to 25 u, melted the middle of the stack at 5000 K, held it at 3200 K for 4.5 ps, cooled it to 1400 K in 9 ps and then to 100 K, and relaxed it. r²SCAN at 500 eV (PAW, Γ point, dipole correction) then relaxed it for up to 12 steps, towards 0.12 eV/Å. Atoms tagged 0 stayed where the potentials put them, and those tagged 2 moved as one body. The undoped stacks' and crystalline oxides' values were calculated beforehand in the DFT code, with the same PAW files. A threshold shift is the vacuum step of a blank, which is the same stack with a layer of HfO₂, less this stack's.", "check_against_measurements": "This method missed its check: for six elements, differences between mean shifts were 0.32 V off, where 0.25 was allowed and predicting no change gives 0.44. That supports a large change's direction, and not its size. The other quantities are unchecked. No measured shift was compared for Mo. Measured with Ti alone, in other stacks: about +0.25 V for 1 nm of its oxide (Maeng et al., Applied Physics Letters 96, 082905, 2010).", "limits": "There is no silicon channel, gate metal or fixed charge, and the layer was put at the interface by hand. The potentials have no explicit long-range electrostatics. PET-MAD's energies favour large dipoles more than r²SCAN's do, so it probably exaggerates differences between layers. The slab's free faces can set its gap. The melt's height is fixed by an assumed volume for each oxide, which the added thickness mostly repeats.", "note": "This is one small glass. Its step scatters from glass to glass by 0.6 to 1.2 V, depending on the layer, so only the mean of many is a prediction. A state's shares are as the DFT code divides it among the atoms, and another division would give other shares.", "zero_of_the_shifts": "The blank only adds HfO₂ to HfO₂, which should shift nothing, yet its vacuum step lies 0.26 ± 0.05 V from that of the stack with no layer, for an unknown cause. So the zero of these shifts is unsure by about that much, and those from the blank were mostly more negative than the measured ones.", "threshold_shift_of_all_cells_V": {"mean": -0.298, "standard_error": 0.073, "cells": 119, "mean_from_the_stack_with_no_layer": -0.015}, "r2SCAN": {"vacuum_step_hafnia_less_silica_eV": -1.37, "slab_gap_eV": 2.834, "highest_filled_state_shares": {"O": 0.95, "Si": 0.0, "Hf": 0.04, "Mo": 0.0, "Ti": 0.0}, "lowest_empty_state_shares": {"O": 0.33, "Si": 0.0, "Hf": 0.02, "Mo": 0.56, "Ti": 0.09}, "threshold_shift_V": 0.404, "largest_force_left_eV_per_angstrom": 0.097, "dopants": {"Mo": {"effective_coordination_number": 4.03, "oxygen_bond_angstrom": 1.793, "share_of_its_oxygens_on_Si": 0.12, "share_of_its_oxygens_on_Hf": 0.38}, "Ti": {"effective_coordination_number": 5.2, "oxygen_bond_angstrom": 1.936, "share_of_its_oxygens_on_Si": 0.09, "share_of_its_oxygens_on_Hf": 0.55}}, "Si_O_Si_bridges": 46, "oxygens_on_one_Si": 4, "O_O_bonds": 0}, "HSE06_on_that_structure": {"vacuum_step_hafnia_less_silica_eV": -1.482, "slab_gap_eV": 3.922}, "structure_from_the_learned_potentials": {"cell_angstrom": [10.5, 10.5, 30.0], "elements": "O Si Si Si O O O Si O O O O O O O Si O O Si Si O O Si O O Si O O Si O Si O Si O Si O O O Si O O O O O Si Si O O O Si O O O O Si O O Si O O O O O Si O Si O Si Si Si O O O O Hf O O O Hf Hf O Hf O Hf Hf O O Hf O O O O Hf O O O O Hf Hf O O O Hf O O Hf O O O O Hf O Hf Hf O O Hf Hf Hf O O O O O O O O O Hf O O Hf Hf Hf Hf O O O O Hf O O O O O Mo O Mo O O Mo Mo Ti Mo O O O O Mo O O O O O O O Ti O O O O O O O", "tags": "000101011001010100111011011100010111100000010000100101010111101011000101121212111112222212121112122222221121222112121211212212111121221211222111111111111111111111111111111111", "positions_angstrom": [[7.743, 0.365, 5.399], [9.655, 6.299, 8.018], [7.18, 1.645, 6.274], [9.021, 6.027, 10.883], [1.966, 5.513, 5.602], [2.959, 4.01, 9.577], [10.245, 7.582, 7.233], [2.186, 9.31, 10.198], [1.965, 0.343, 10.666], [6.762, 8.245, 5.205], [7.498, 1.3, 7.852], [9.891, 0.668, 10.497], [8.402, 5.485, 7.368], [3.825, 10.48, 13.623], [0.429, 5.288, 7.94], [9.532, 0.48, 12.096], [3.124, 0.401, 6.626], [3.268, 7.054, 7.364], [0.009, 8.131, 12.004], [3.818, 5.074, 10.468], [6.774, 2.344, 10.845], [9.973, 4.476, 5.648], [6.64, 3.867, 11.476], [5.408, 0.164, 11.719], [5.882, 6.712, 7.192], [1.206, 5.565, 12.139], [9.054, 7.388, 11.799], [7.216, 10.275, 9.961], [1.796, 0.036, 7.496], [5.55, 1.588, 6.075], [4.544, 6.226, 7.95], [0.906, 8.392, 10.636], [3.195, 3.532, 8.042], [9.049, 6.7, 9.423], [0.856, 2.69, 12.513], [10.0, 1.853, 12.838], [1.057, 4.206, 13.045], [1.057, 1.199, 8.39], [6.973, 10.341, 8.401], [4.412, 6.795, 5.066], [4.245, 4.676, 7.568], [9.366, 8.758, 5.214], [4.045, 2.17, 8.151], [6.842, 3.665, 13.062], [7.913, 9.271, 5.794], [8.308, 4.665, 5.97], [7.144, 5.593, 5.167], [2.264, 9.379, 8.541], [1.902, 1.765, 13.358], [2.872, 6.86, 5.786], [5.365, 10.351, 8.043], [4.433, 6.305, 9.562], [7.734, 9.245, 7.443], [3.475, 8.962, 11.135], [6.051, 6.814, 5.58], [1.011, 2.658, 10.877], [7.751, 3.126, 5.944], [6.813, 0.748, 11.208], [10.23, 9.603, 12.647], [4.125, 3.004, 13.103], [0.876, 7.016, 12.837], [1.903, 3.441, 7.03], [10.475, 5.33, 11.079], [0.908, 4.65, 6.507], [2.698, 5.628, 11.495], [4.398, 9.571, 12.346], [0.64, 10.018, 6.525], [0.274, 8.526, 6.034], [4.538, 0.976, 7.193], [0.828, 1.285, 10.015], [1.712, 7.989, 5.396], [7.94, 0.422, 12.316], [7.957, 9.201, 17.93], [2.183, 5.775, 23.113], [10.155, 2.404, 20.72], [10.156, 2.28, 22.906], [7.797, 4.959, 11.026], [2.184, 9.276, 23.116], [4.576, 2.281, 20.803], [4.793, 5.815, 20.824], [6.248, 5.599, 19.362], [10.073, 5.799, 20.707], [5.894, 9.215, 19.327], [3.65, 9.274, 24.513], [6.314, 0.531, 23.412], [7.429, 2.282, 23.114], [4.902, 5.78, 22.929], [6.314, 7.529, 23.412], [9.937, 1.366, 16.759], [4.945, 0.528, 24.886], [1.105, 5.795, 19.282], [7.76, 4.031, 24.93], [10.126, 9.188, 20.786], [3.544, 4.106, 20.691], [8.321, 1.911, 19.957], [7.427, 9.281, 23.117], [3.33, 9.073, 19.082], [3.65, 2.274, 24.514], [8.906, 2.279, 24.494], [10.199, 7.53, 24.861], [7.758, 0.532, 24.929], [10.155, 5.779, 22.906], [3.649, 5.774, 24.511], [4.901, 9.28, 22.93], [0.885, 7.465, 21.326], [2.118, 7.511, 19.664], [2.502, 7.524, 24.93], [3.279, 2.219, 18.966], [2.502, 4.024, 24.929], [4.945, 7.526, 24.887], [1.07, 0.525, 23.394], [8.123, 4.838, 15.499], [2.124, 4.035, 19.194], [1.07, 4.024, 23.392], [3.505, 0.476, 20.628], [2.501, 0.524, 24.934], [4.613, 2.7, 17.126], [8.906, 5.778, 24.494], [7.313, 3.772, 19.608], [0.87, 4.065, 21.277], [10.2, 4.026, 24.862], [8.84, 4.223, 20.8], [10.197, 0.529, 24.862], [4.945, 4.028, 24.888], [6.106, 7.507, 21.21], [4.902, 2.281, 22.931], [5.991, 0.606, 21.191], [8.858, 7.381, 20.916], [4.637, 9.228, 20.854], [0.647, 8.749, 19.184], [2.184, 2.273, 23.116], [7.408, 7.69, 19.493], [1.069, 7.526, 23.392], [8.906, 9.279, 24.494], [7.077, 0.411, 19.324], [7.429, 5.78, 23.115], [1.591, 0.34, 17.757], [6.021, 3.934, 21.298], [7.76, 7.529, 24.928], [6.314, 4.03, 23.412], [10.155, 9.279, 22.906], [0.642, 2.784, 19.077], [3.525, 7.532, 21.185], [0.447, 0.552, 21.185], [8.39, 3.831, 17.897], [3.047, 0.338, 18.558], [5.786, 2.387, 19.136], [8.418, 1.078, 16.114], [8.343, 9.877, 15.432], [3.823, 6.345, 19.036], [4.71, 6.956, 14.447], [7.588, 8.298, 16.357], [6.702, 3.761, 14.832], [3.575, 1.795, 14.128], [0.174, 4.925, 16.761], [8.914, 6.264, 18.684], [3.026, 2.274, 15.772], [5.752, 5.574, 14.303], [9.052, 5.275, 17.017], [3.496, 4.336, 17.627], [8.3, 9.678, 20.266], [8.06, 2.351, 14.947], [8.904, 7.162, 16.072], [3.189, 6.4, 14.005], [4.313, 6.88, 16.294], [6.605, 7.14, 17.509], [4.949, 5.802, 17.602], [5.172, 4.44, 11.104], [6.207, 8.318, 15.263], [7.144, 1.174, 17.385], [5.856, 4.317, 16.833], [4.983, 8.226, 13.044], [5.426, 2.376, 15.232], [4.364, 0.531, 17.384]]}, "structure_after_r2SCAN": {"cell_angstrom": [10.5, 10.5, 30.0], "elements": "O Si Si Si O O O Si O O O O O O O Si O O Si Si O O Si O O Si O O Si O Si O Si O Si O O O Si O O O O O Si Si O O O Si O O O O Si O O Si O O O O O Si O Si O Si Si Si O O O O Hf O O O Hf Hf O Hf O Hf Hf O O Hf O O O O Hf O O O O Hf Hf O O O Hf O O Hf O O O O Hf O Hf Hf O O Hf Hf Hf O O O O O O O O O Hf O O Hf Hf Hf Hf O O O O Hf O O O O O Mo O Mo O O Mo Mo Ti Mo O O O O Mo O O O O O O O Ti O O O O O O O", "tags": "000101011001010100111011011100010111100000010000100101010111101011000101121212111112222212121112122222221121222112121211212212111121221211222111111111111111111111111111111111", "positions_angstrom": [[7.743, 0.365, 5.399], [9.655, 6.299, 8.018], [7.18, 1.645, 6.274], [9.063, 5.965, 10.87], [1.966, 5.513, 5.602], [2.969, 4.0, 9.58], [10.245, 7.582, 7.233], [2.2, 9.271, 10.197], [1.973, 0.301, 10.673], [6.762, 8.245, 5.205], [7.498, 1.3, 7.852], [9.908, 0.643, 10.493], [8.402, 5.485, 7.368], [3.845, 10.353, 13.61], [0.429, 5.288, 7.94], [9.563, 0.425, 12.089], [3.124, 0.401, 6.626], [3.268, 7.054, 7.364], [0.034, 8.067, 11.99], [3.858, 5.04, 10.474], [6.783, 2.274, 10.822], [9.973, 4.476, 5.648], [6.687, 3.802, 11.443], [5.446, 0.066, 11.717], [5.882, 6.712, 7.192], [1.241, 5.511, 12.132], [9.086, 7.302, 11.819], [7.244, 10.233, 9.951], [1.796, 0.036, 7.496], [5.55, 1.588, 6.075], [4.544, 6.226, 7.95], [0.924, 8.342, 10.622], [3.195, 3.532, 8.042], [9.069, 6.686, 9.432], [0.897, 2.639, 12.543], [10.065, 1.763, 12.867], [1.044, 4.169, 13.054], [1.057, 1.199, 8.39], [6.973, 10.341, 8.401], [4.412, 6.795, 5.066], [4.245, 4.676, 7.568], [9.366, 8.758, 5.214], [4.045, 2.17, 8.151], [6.953, 3.589, 13.017], [7.913, 9.271, 5.794], [8.308, 4.665, 5.97], [7.144, 5.593, 5.167], [2.264, 9.379, 8.541], [1.974, 1.774, 13.407], [2.872, 6.86, 5.786], [5.365, 10.351, 8.043], [4.436, 6.288, 9.565], [7.734, 9.245, 7.443], [3.491, 8.901, 11.125], [6.051, 6.814, 5.58], [1.045, 2.614, 10.906], [7.751, 3.126, 5.944], [6.835, 0.686, 11.208], [10.245, 9.538, 12.627], [4.285, 2.792, 12.998], [0.913, 6.963, 12.821], [1.903, 3.441, 7.03], [10.537, 5.295, 11.036], [0.908, 4.65, 6.507], [2.763, 5.55, 11.556], [4.449, 9.453, 12.336], [0.64, 10.018, 6.525], [0.274, 8.526, 6.034], [4.538, 0.976, 7.193], [0.848, 1.259, 10.023], [1.712, 7.989, 5.396], [7.971, 0.381, 12.313], [8.137, 9.029, 17.844], [2.404, 5.531, 23.067], [10.363, 2.155, 20.667], [10.377, 2.036, 22.86], [7.857, 4.875, 10.976], [2.405, 9.032, 23.07], [4.795, 2.035, 20.765], [5.017, 5.579, 20.773], [6.435, 5.314, 19.271], [10.292, 5.568, 20.652], [6.107, 8.978, 19.283], [3.87, 9.03, 24.467], [6.535, 0.287, 23.365], [7.65, 2.038, 23.068], [5.122, 5.536, 22.883], [6.535, 7.285, 23.366], [10.102, 1.158, 16.647], [5.165, 0.284, 24.84], [1.326, 5.555, 19.226], [7.981, 3.787, 24.884], [10.352, 8.949, 20.74], [3.778, 3.869, 20.667], [8.54, 1.662, 19.892], [7.647, 9.037, 23.07], [3.552, 8.846, 19.044], [3.87, 2.03, 24.467], [9.127, 2.035, 24.448], [10.419, 7.286, 24.815], [7.979, 0.288, 24.883], [10.376, 5.535, 22.86], [3.869, 5.53, 24.465], [5.122, 9.036, 22.884], [1.109, 7.225, 21.274], [2.341, 7.272, 19.611], [2.722, 7.28, 24.884], [3.465, 1.973, 18.944], [2.722, 3.781, 24.883], [5.166, 7.282, 24.841], [1.29, 0.281, 23.348], [8.191, 4.78, 15.439], [2.32, 3.778, 19.199], [1.29, 3.78, 23.346], [3.728, 0.236, 20.598], [2.722, 0.28, 24.888], [4.775, 2.482, 17.062], [9.127, 5.534, 24.448], [7.528, 3.519, 19.568], [1.106, 3.814, 21.213], [10.421, 3.782, 24.816], [9.076, 3.98, 20.728], [10.418, 0.285, 24.816], [5.166, 3.784, 24.842], [6.335, 7.255, 21.148], [5.123, 2.037, 22.884], [6.22, 0.364, 21.142], [9.084, 7.147, 20.879], [4.853, 8.989, 20.81], [0.872, 8.516, 19.14], [2.405, 2.029, 23.07], [7.654, 7.497, 19.443], [1.29, 7.282, 23.346], [9.126, 9.035, 24.448], [7.284, 0.177, 19.252], [7.649, 5.536, 23.069], [1.822, 0.073, 17.678], [6.261, 3.7, 21.255], [7.98, 7.285, 24.882], [6.535, 3.786, 23.366], [10.375, 9.035, 22.86], [0.841, 2.523, 19.025], [3.739, 7.291, 21.156], [0.665, 0.31, 21.142], [8.532, 3.639, 17.809], [3.265, 0.102, 18.505], [5.992, 2.152, 19.099], [8.56, 0.924, 16.034], [8.437, 9.727, 15.334], [4.067, 6.159, 19.001], [4.795, 6.833, 14.445], [7.837, 8.092, 16.267], [6.797, 3.629, 14.798], [3.681, 1.67, 14.094], [0.283, 4.671, 16.627], [9.136, 6.045, 18.644], [3.176, 2.146, 15.774], [5.617, 5.321, 14.214], [9.193, 5.095, 16.946], [3.737, 4.126, 17.674], [8.53, 9.423, 20.174], [8.183, 2.249, 14.927], [9.215, 7.022, 16.051], [3.176, 6.526, 14.126], [4.554, 6.727, 16.31], [6.884, 6.921, 17.463], [5.19, 5.595, 17.578], [5.227, 4.402, 11.076], [6.515, 7.928, 15.121], [7.326, 0.997, 17.332], [6.008, 4.102, 16.713], [5.071, 8.126, 13.026], [5.546, 2.177, 15.139], [4.59, 0.318, 17.336]]}, "run_times": ["melt and quench of 2 cells with the learned potential PET-MAD, 64 runs (174 atoms): 2,381 to 6,620 s each on 4 vCPUs (AMD EPYC, Intel Xeon).", "r²SCAN relaxation, 127 runs (174 atoms): 99 to 1,526 s each on 16 vCPUs (AMD EPYC, Intel Xeon).", "HSE06 single point, 4 runs (174 atoms): 614 to 946 s each on 16 vCPUs (AMD EPYC, Intel Xeon)."]}